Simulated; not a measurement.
{"material": "La3PbC", "space_group": "Pm-3m (221)", "method": "Plane-wave PAW DFT in our DFT code, on a perfect, fully ordered crystal, which may really be disordered, or stable only at another pressure or temperature. The main method, r²SCAN, relaxed it at 0 K within its space group, and searched its primitive cell for a lower electronic or magnetic state. Its Fermi surface is in r²SCAN, PBEsol, LAK (the meta-GGA of Lebeda, Aschebrock and Kümmel), HSE06 and r²SCAN with spin–orbit coupling, all from that structure and any moments, with no further search. Spin–orbit coupling is left out unless it's named. The interpolated bands were cut into sheets at a row of energies, for a thermal mean at 295 K, and Chambers's formula was summed over the electrons' semiclassical orbits on them, without magnetic breakdown. Except in any section on phonons, the scattering isn't calculated. Every state is assumed to have either the same mean free path λ or the same relaxation time, whose size then cancels from the weak-field Hall coefficient.", "definitions": "The Hall tensor R is that of E = (R B) × J, and is negative for electrons. Its mean is a third of its trace. The Hall density is 1/|eR|, from that mean, and counts the carriers only for a single round pocket. ρλ is the resistivity times an equal path, and its mean is that of the mean conductivity. The Hall mobility is the size of the mean R over the mean resistivity, so in an anisotropic metal it mixes directions. It's left out where the anisotropy is extreme, or puts it above the mobility for every choice of axes. The ballistic conductance is per area of the named plane. x lies along a, y in the plane of a and b, and z at right angles to both.", "tests": "Our tests, as shares of a Hall tensor's largest component (or of 0.5e-10 m³/C, if that is more), for assumed scattering: in the main method, finer meshes and sheets moved about 4,000 metals' tensors at 0 K by a median 0.3%, about one in 100 by over 10%, and the worst by 56%. Our own sum over the triangles stands in for the orbits where the usual sheets failed, where ρλ differs over tenfold between directions, or where the tensors at 0 and 295 K lie very far apart. In PBEsol, VASP with BoltzTraP2 repeated 131 cells of up to 8 atoms within a median 2.5% for equal paths and 5% for equal times, though a tenth were over about 20% off, and the worst 73%. The finer settings moved the mean transverse magnetoresistance at 100 T nm by a median 0.3% of itself and up to 20%, where it's over 0.001%. HSE06's k-mesh is twice as coarse as the others', and neither it nor the phonons' meshes were tested.", "lab_check": "Our Hall coefficients missed their lab check, which was fixed beforehand for equal paths. In 15 nonmagnetic compounds at room temperature, two of them silicides and none an aluminide, the main method's differed from the measured ones by a median 59%, with one sign wrong, and 5 of 14 elements' signs were wrong too. For equal times the compounds' differed by 57%, with no sign wrong. With the phonons' own scattering they differed by 39%, with no sign wrong, in the 14 that gave a value. Most of the measurements are of films or were read off figures, and three doubtful ones were left out. Other studies of three of our worst misses, which we looked for only afterwards, differ from those used by up to tenfold and lie nearer to ours, so these figures may overstate our errors up to twofold.", "series": ["Crystals in Pm-3m with 1 C, 1 Pb and 3 X in the primitive cell: Hall coefficients", "Crystals in Pm-3m with 1 C, 3 La and 1 X in the primitive cell: Hall coefficients"], "doubts": ["Some of these results are doubtful; see the notes after them."], "with_the_phonons'_scattering": "Its phonons weren't calculated, so its stability is unchecked too.", "Hall_coefficient_at_295_K_for_assumed_scattering_1e-10_m3_C": {"r²SCAN": {"equal_mean_free_paths": -8.33, "equal_relaxation_times": -7.51}, "PBEsol": {"equal_mean_free_paths": -7.53, "equal_relaxation_times": -6.42}, "LAK": {"equal_mean_free_paths": -8.44, "equal_relaxation_times": -7.74}, "HSE06": {"equal_mean_free_paths": -8.21, "equal_relaxation_times": -7.25}, "r²SCAN with spin–orbit coupling": {"equal_mean_free_paths": -7.25, "equal_relaxation_times": -6.74}}, "its_mean_for_equal_paths": {"sign": "All 5 methods with a value have it negative, though they share that assumption.", "range_across_methods_1e-10_m3_C": 1.19, "as_percent_of_their_mean_size": 15.0}, "from_that_mean": {"r²SCAN": {"sign": "as of electrons", "Hall_density_1e22_per_cm3": 0.749, "Hall_density_per_atom": 0.216, "Hall_mobility_for_each_nm_of_path_cm2_V_s": 3.34}, "PBEsol": {"sign": "as of electrons", "Hall_density_1e22_per_cm3": 0.829, "Hall_density_per_atom": 0.239, "Hall_mobility_for_each_nm_of_path_cm2_V_s": 2.93}, "LAK": {"sign": "as of electrons", "Hall_density_1e22_per_cm3": 0.74, "Hall_density_per_atom": 0.213, "Hall_mobility_for_each_nm_of_path_cm2_V_s": 3.4}, "HSE06": {"sign": "as of electrons", "Hall_density_1e22_per_cm3": 0.76, "Hall_density_per_atom": 0.219, "Hall_mobility_for_each_nm_of_path_cm2_V_s": 3.22}, "r²SCAN with spin–orbit coupling": {"sign": "as of electrons", "Hall_density_1e22_per_cm3": 0.861, "Hall_density_per_atom": 0.248, "Hall_mobility_for_each_nm_of_path_cm2_V_s": 2.81}}, "by_band_in_r²SCAN_for_equal_paths": {"about": "The bands near the Fermi level, upwards in energy, but for those with next to no part. Two that a screw axis sticks together on a face of the zone count as one.", "bands": [{"percent_of_the_conductivity": 51.2, "part_of_the_mean_Hall_coefficient_1e-10_m3_C": -1.92}, {"percent_of_the_conductivity": 38.5, "part_of_the_mean_Hall_coefficient_1e-10_m3_C": -3.42}, {"percent_of_the_conductivity": 6.4, "part_of_the_mean_Hall_coefficient_1e-10_m3_C": -1.49}, {"percent_of_the_conductivity": 2.1, "part_of_the_mean_Hall_coefficient_1e-10_m3_C": -0.781}, {"percent_of_the_conductivity": 1.8, "part_of_the_mean_Hall_coefficient_1e-10_m3_C": -0.727}]}, "magnetoresistance": {"about": "The rise of the resistivity in a field, in % and to no finer than 0.001, for equal paths. It depends only on the field times the path. A mean is over fields and currents along x, y and z. These values have no lab check.", "transverse_mean": {"r²SCAN": {"100 T nm": 0.83, "1000 T nm": 19.0}, "PBEsol": {"100 T nm": 0.92, "1000 T nm": 18.0}, "LAK": {"100 T nm": 0.97, "1000 T nm": 20.0}, "HSE06": {"100 T nm": 0.75, "1000 T nm": 17.0}, "r²SCAN with spin–orbit coupling": {"100 T nm": 0.47, "1000 T nm": 15.0}}, "longitudinal_mean": {"r²SCAN": {"100 T nm": 0.16, "1000 T nm": 2.0}, "PBEsol": {"100 T nm": 0.19, "1000 T nm": 2.3}, "LAK": {"100 T nm": 0.23, "1000 T nm": 2.5}, "HSE06": {"100 T nm": 0.19, "1000 T nm": 1.9}, "r²SCAN with spin–orbit coupling": {"100 T nm": 0.08, "1000 T nm": 1.6}}}, "Fermi_surface": {"r²SCAN": {"rho_lambda_1e-16_ohm_m2": 24.9, "mean_speed_1e5_m_s": 4.42, "ballistic_conductance_1e15_S_m2": {"(001)": 0.293, "(110)": 0.3, "(111)": 0.306}}, "PBEsol": {"rho_lambda_1e-16_ohm_m2": 25.7, "mean_speed_1e5_m_s": 4.07, "ballistic_conductance_1e15_S_m2": {"(001)": 0.284, "(110)": 0.29, "(111)": 0.297}}, "LAK": {"rho_lambda_1e-16_ohm_m2": 24.8, "mean_speed_1e5_m_s": 4.49, "ballistic_conductance_1e15_S_m2": {"(001)": 0.297, "(110)": 0.302, "(111)": 0.306}}, "HSE06": {"rho_lambda_1e-16_ohm_m2": 25.5, "mean_speed_1e5_m_s": 5.19, "ballistic_conductance_1e15_S_m2": {"(001)": 0.291, "(110)": 0.293, "(111)": 0.297}}, "r²SCAN with spin–orbit coupling": {"rho_lambda_1e-16_ohm_m2": 25.8, "mean_speed_1e5_m_s": 4.44, "ballistic_conductance_1e15_S_m2": {"(001)": 0.285, "(110)": 0.29, "(111)": 0.293}}}, "at_0_K": {"Hall_coefficient_1e-10_m3_C": {"r²SCAN": {"equal_mean_free_paths": -8.32, "equal_relaxation_times": -7.51}}, "largest_change_of_a_component_with_finer_meshes_and_sheets_in_r²SCAN": {"equal_mean_free_paths": {"1e-10_m3_C": 0.009, "percent_of_the_largest_component": 0.1}, "equal_relaxation_times": {"1e-10_m3_C": 0.01, "percent_of_the_largest_component": 0.1}}}, "second_code": {"method": "VASP 6.6.1's PBEsol bands on the same structure, interpolated by BoltzTraP2 and summed at 295 K by our own code. That interpolation converges slowly where bands cross, so its values on a coarser mesh are given too.", "Hall_coefficient_1e-10_m3_C_from_1140_distinct_k_points": {"equal_mean_free_paths": -7.54, "equal_relaxation_times": -6.54}, "Hall_coefficient_1e-10_m3_C_from_560_distinct_k_points": {"equal_mean_free_paths": -7.58, "equal_relaxation_times": -6.53}, "largest_difference_from_dft's_PBEsol_as_percent_of_its_largest_component": {"equal_mean_free_paths": 0.2, "equal_relaxation_times": 1.8}}, "copper_calculated_likewise": {"Hall_coefficient_at_295_K_1e-10_m3_C": {"with_the_phonons'_scattering": {"r²SCAN": -0.399, "PBEsol": -0.389, "RPBE": -0.477}, "equal_mean_free_paths": {"r²SCAN": -0.357, "PBEsol": -0.358, "LAK": -0.35, "HSE06": -0.375}, "equal_relaxation_times": {"r²SCAN": -0.452, "PBEsol": -0.453, "LAK": -0.444, "HSE06": -0.472}}, "transverse_magnetoresistance_at_100_T_nm_percent": {"r²SCAN": 0.027, "PBEsol": 0.027, "LAK": 0.027, "HSE06": 0.028}}, "structure_in_r²SCAN": {"conventional_cell": {"lengths_A": [5.2414, 5.2414, 5.2414], "angles_deg": [90.0, 90.0, 90.0]}, "primitive_vectors_A": [[5.2414, 0.0, 0.0], [0.0, 5.2414, 0.0], [0.0, 0.0, 5.2414]], "fractional_sites": [["La", 0.0, 0.5, 0.5], ["La", 0.5, 0.0, 0.5], ["La", 0.5, 0.5, 0.0], ["Pb", 0.0, 0.0, 0.0], ["C", 0.5, 0.5, 0.5]]}, "notes_on_the_results": {"doubts": ["In HSE06 the program warned of a possible lower state, with a gap or unpaired spins, though true metals can get that warning too. None was searched for."]}, "run_times": ["r²SCAN relaxation of the crystal, with a search for lower electronic states, in our DFT code (5 atoms): 26 s on 32 vCPUs (AMD EPYC).", "r²SCAN Fermi sheets at 295 K, with their orbits in a magnetic field, in our DFT code (5 atoms): 75 s on 16 vCPUs (Intel Xeon).", "r²SCAN Fermi sheets at 0 K, with their orbits in a magnetic field, in our DFT code, 2 runs (5 atoms): 14 to 22 s each on 16 vCPUs (AMD EPYC, Intel Xeon).", "PBEsol Fermi sheets at 295 K, with their orbits in a magnetic field, in our DFT code (5 atoms): 101 s on 16 vCPUs (Intel Xeon).", "LAK Fermi sheets at 295 K, with their orbits in a magnetic field, in our DFT code (5 atoms): 84 s on 16 vCPUs (Intel Xeon).", "HSE06 Fermi sheets at 295 K, with their orbits in a magnetic field, in our DFT code (5 atoms): 124 s on 16 vCPUs (Intel Xeon).", "r²SCAN with spin–orbit coupling Fermi sheets at 295 K, with their orbits in a magnetic field, in our DFT code (5 atoms): 53 s on 16 vCPUs (Intel Xeon)."]}